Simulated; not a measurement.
{"formula": "Sr3P4", "space_group": "Fdd2", "property": "point defect", "of": {"defect": "Se on P's site", "site": ["P", "16b", 0.0915, 0.1726, 0.9948]}, "method": {"name": "r²SCAN+rVV10 supercell at one k-point, searched from several starting structures in PBEsol, corrected for its size, and set against HSE06's band edges", "program": "VASP 6.6.1, with our DFT code for the band edges and the permittivity, and pydefect 0.10.1 for the correction", "known_error": "Twenty donors' levels were 0.15 eV from measured ones on average, but the seven deeper than 0.1 eV were 0.4 off and the worst 1.4; formation energies were 0.5 eV off for Schottky and Frenkel pairs, nearly all in halides, and a like calculation of neutral oxygen vacancies was 0.8 eV off."}, "notes": ["Only the nearest neighbours are listed, so longer bonds may be left out."], "caution": "Some of these results are doubtful; see the notes after them.", "structure": {"cell": {"a": 14.26, "b": 17.33, "c": 5.833}, "sites": [["Sr", "8a", 0, 0, 0], ["Sr", "16b", 0.0022, 0.1684, 0.5048], ["P", "16b", 0.0808, 0.4988, 1.002], ["P", "16b", 0.0915, 0.1726, 0.9948]], "relaxed_in": "r²SCAN+rVV10", "starting_structure": "a measured one from the Crystallography Open Database"}, "values": {"host_band_gap_eV": 1.5, "stable_charges": [1, 0, -1], "transition_levels": [{"charges": "+1/0", "above_valence_band_eV": 0.58, "below_conduction_band_eV": 0.91}, {"charges": "0/-1", "above_valence_band_eV": 1.0, "below_conduction_band_eV": 0.5}], "formation_energy_with_fermi_level_at_valence_band_top_eV": {"+1": 0.54, "0": 1.12, "-1": 2.11}, "formation_energy_with_fermi_level_in_mid_gap_eV": 1.12, "growth_for_these_energies": {"favours_the_defect": "most", "chemical_potentials_from_elements_at_0_K_eV": {"Se": -2.46, "P": -0.29}, "in_equilibrium_with": ["solid SrP₃ from the Materials Project", "solid SrSe from the Materials Project"]}, "unpaired_electrons": {"+1": 0, "0": 1, "-1": 0}, "capture_of_a_carrier": {"charge_before": 1, "captures": "electron", "zero_phonon_line_eV": 0.91, "relaxation_energy_eV": 0.62, "mean_phonon_energy_meV": 21, "huang_rhys_factor": 30.3, "classical_barrier_to_nonradiative_capture_eV": 0.03, "emission_peak_if_radiative_eV": null, "emission_width_at_300_K_eV": null}}, "ground_state": {"method": "r²SCAN+rVV10", "program": "our DFT code", "energy_above_hull_meV_per_atom": 0, "magnetic_order": "none"}, "notes_on_the_results": {"notes": ["Charges from +1 to −1 were calculated, in a supercell of 56 atoms whose images lie 11.7 Å apart. There, at one mean-value k-point, away from Γ, VASP relaxed nine defect structures with PBEsol, and then, with r²SCAN+rVV10, the best at each charge that the defect held. A relaxation stops, often at its first step in the second functional, once it is predicted to gain under 4 meV more in the first or 8 meV in the second, and that gain is counted. One that runs out of steps may have up to 50 meV left. The size correction (after Kumagai and Oba) uses a static permittivity of 12.3 to 16.3 by axis. Of two sites it is on the one that is lowest at a charge of +1, by 1.01 eV in PBEsol. Its other charges were started only there, and on another site its levels may differ.", "Aligned by the mean electrostatic potential, HSE06's valence-band top lies 0.24 eV below r²SCAN+rVV10's, and its conduction-band bottom 0.18 eV above r²SCAN+rVV10's, whose gap is 1.07 eV with the supercell's settings. Unless it is said below, a deep level stays put while those edges move, so its depth changes by that edge's shift.", "At a charge of +1, it has 1 P at 2.49 Å, where P had 1 P at 2.23 Å. At a charge of 0, with one unpaired electron and 59% of the atoms' spin on one P and one Se, it has 6 Sr at 3.02 to 3.24 Å and 1 P at 3.03 Å, where P had 1 P at 2.23 Å and 4 Sr at 3.02 to 3.13 Å, and lies 0.4 Å off the site. At a charge of −1, it has 6 Sr at 2.93 to 3.24 Å and 1 P at 3.34 Å, where P had 1 P at 2.23 Å and 4 Sr at 3.02 to 3.13 Å, and lies 0.6 Å off the site.", "At a charge of +1 the defect can capture an electron from the conduction-band bottom, which frees 0.91 eV. The atoms then move, by 4.0 amu^½ Å in mass-weighted distance, and give 0.62 eV to phonons, so the emission peaks at 0.29 eV. Of that relaxation, 0.08 eV is the correction for the cell's size, mostly for the ions' polarisation beyond it. The motion and its forces are only those within the cell. By the forces that set off that motion, the phonons' mean energy is 21 meV, and so the Huang–Rhys factor is 30. That makes the band 0.27 eV wide at half its height in the cold, and 0.43 eV at 300 K. The two states' parabolas cross 0.03 eV up, which is the classical barrier to capture without light. Any error in HSE06's gap passes into these energies. Stiff modes rule the phonons' mean energy, so the Huang–Rhys factor is a lower bound. By these energies so much of what the capture frees goes to phonons that it would hardly give light, so its peak and width are only for information. In our tests in GaN, this method's emission peaks were 0.15 to 0.9 eV too low.", "The remaining notes are on the crystal's structure and ground state.", "At its size, the gap in r²SCAN+rVV10 is typically 20 to 40% too narrow, by our tests, and can be under half the real one."]}, "run_times": {"this_property": ["Our DFT code, r²SCAN single point, 2 runs (14 atoms): 14 s (24 k-points) and 38 s (160 k-points) on 4 vCPUs (AMD EPYC).", "Our DFT code, r²SCAN single point with band energies (14 atoms, 24 k-points, bands at 45 k-points): 9 s on 16 vCPUs (AMD EPYC).", "Our DFT code, r²SCAN single point with band energies, 3 runs (14 atoms): from 17 s (24 k-points, bands at 15 k-points) to 23 s (24 k-points, bands at 26 k-points) on 4 vCPUs (AMD EPYC), summing to 60 s.", "Our DFT code, HSE06 single point with band energies (14 atoms, 75 k-points, bands at 4 k-points): 4.7 min on 16 vCPUs (AMD EPYC).", "Our DFT code, r²SCAN DFPT Γ-point phonons, permittivity and Born charges with their ground state (14 atoms, 81 k-points, further k-points of its own for the field's response): 76 s on 16 vCPUs (AMD EPYC).", "pydefect, finite-size charge corrections, 9 runs: 2 to 3 s each on 4 vCPUs, summing to 21 s.", "Its runs, timed or not, include those on the perfect crystal, and any on an element, but not those behind its hull of competing phases."]}}